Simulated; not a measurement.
{"formula": "GaAs", "space_group": "F-43m", "property": "point defect", "of": {"defect": "Be on Ga's site"}, "method": {"name": "r²SCAN supercell at one k-point, searched from several starting structures in PBEsol, corrected for its size, and set against HSE06's band edges, with the energies of the states that are stable or nearly so from a larger supercell of 128 atoms", "program": "VASP 6.6.1, with our DFT code for the band edges and the permittivity, and pydefect 0.10.1 for the correction", "known_error": "Twenty-four acceptors' levels were 0.26 eV from measured ones on average, and mostly too deep; formation energies were 0.5 eV off for Schottky and Frenkel pairs, nearly all in halides, and a like calculation of neutral oxygen vacancies was 0.8 eV off; those tests had no larger supercell, with which 21 acceptors' error fell from 0.22 to 0.16 eV."}, "notes": ["Charges from +1 to −1 were calculated, in a supercell of 54 atoms whose images lie 12.0 Å apart. There, at one mean-value k-point, away from Γ, VASP relaxed six defect structures with PBEsol, and then, with r²SCAN, the best at each charge that the defect held. A relaxation stops, often at its first step in the second functional, once it is predicted to gain under 4 meV more in the first or 8 meV in the second, and that gain is counted. One that runs out of steps may have up to 50 meV left. The size correction (after Kumagai and Oba) uses a static permittivity of 13.6.", "Only the nearest neighbours are listed, so longer bonds may be left out."], "values": {"host_band_gap_eV": 1.35, "stable_charges": [0, -1], "transition_levels": [{"charges": "0/-1", "above_valence_band_eV": 0.03, "below_conduction_band_eV": 1.32, "kind": "shallow acceptor"}], "formation_energy_with_fermi_level_at_valence_band_top_eV": {"0": 0.44, "-1": 0.47}, "formation_energy_with_fermi_level_in_mid_gap_eV": -0.2, "growth_for_these_energies": {"favours_the_defect": "most", "chemical_potentials_from_elements_at_0_K_eV": {"Be": -0.1, "Ga": -0.6}, "in_equilibrium_with": ["solid Be₃As₂ from our own calculations", "solid BeAs₂ (structure by analogy)"]}}, "measured": ["Measured on GaAs (zincblende, F-43m): defect level above the valence band 0.028 eV (for Be, acceptor, Ga site).", "Measured on GaAs (F-43m): defect level above the valence band 0.028 eV (for Be, shallow acceptor).", "Measured on GaAs (zincblende, F-43m): defect level above the valence band 0.03 eV (for Be, acceptor)."], "structure": {"cell": {"a": 5.666}, "sites": [["Ga", "4a", 0, 0, 0], ["As", "4c", 0.25, 0.25, 0.25]], "relaxed_in": "r²SCAN", "starting_structure": "a measured one from the Crystallography Open Database"}, "ground_state": {"method": "r²SCAN", "program": "our DFT code", "energy_above_hull_meV_per_atom": 0, "magnetic_order": "none"}, "notes_on_the_results": {"notes": ["Aligned by the mean electrostatic potential, HSE06's valence-band top lies 0.16 eV below r²SCAN's, and its conduction-band bottom 0.25 eV above r²SCAN's, whose gap is 0.94 eV with the supercell's settings. Unless it is said below, a deep level stays put while those edges move, so its depth changes by that edge's shift.", "With r²SCAN, VASP also relaxed the states that are stable or nearly so in a larger supercell, of 128 atoms whose images lie 16.0 Å apart, and corrected them likewise. That changed their energies by −0.01 eV at −1. The results include those changes, while the structures and any other state's energy are the first cell's. Counting from the valence-band top, the first cell alone gave (0/−1) shallow, about 0.031 eV from the valence-band top by a hydrogen-like model.", "The level (0/−1) is shallow: no deeper state of its hole was found by a search that began in PBEsol, and a hydrogen-like model with a calculated band mass of 0.41 free-electron masses binds it by roughly 0.031 eV.", "At a charge of −1, it has 4 As at 2.30 Å, where Ga had 4 As at 2.45 Å.", "With the Fermi level less than 0.88 eV below the conduction-band bottom its energy is below zero, so it would form until it had pushed the Fermi level back.", "The remaining notes are on the crystal's structure and ground state.", "At its size, the gap in r²SCAN is typically 20 to 40% too narrow, by our tests, and can be under half the real one."]}, "run_times": {"this_property": ["Our DFT code, r²SCAN single point (2 atoms, 6×6×6 k-mesh): 3 s on 4 vCPUs (AMD EPYC).", "Our DFT code, HSE06 single point with band energies (2 atoms, 7×7×7 k-mesh, bands at 1 k-point): 8 s on 16 vCPUs (AMD EPYC).", "Our DFT code, r²SCAN single point with band energies (2 atoms, 7×7×7 k-mesh, bands at 4 k-points): 4 s on 4 vCPUs (AMD EPYC).", "Our DFT code, r²SCAN DFPT Γ-point phonons, permittivity and Born charges with their ground state (2 atoms, 8×8×8 k-mesh, 8×8×8 k-mesh for the density and further k-points of its own for the field's response): 16 s on 4 vCPUs (Intel Xeon).", "pydefect, finite-size charge corrections, 6 runs: 2 to 3 s each on 4 vCPUs (AMD EPYC), summing to 17 s.", "Its runs, timed or not, include those on the perfect crystal, and any on an element, but not those behind its hull of competing phases."]}}